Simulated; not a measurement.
{"formula": "YSc3Ga4", "space_group": "P4/mmm", "property": "Bader charges", "method": {"name": "r²SCAN, with Bader's analysis of the density", "program": "our DFT code", "known_error": "In our tests on over 100 crystals, our DFT code's and VASP's mean charges of an element differed by 0.01 e in the median, and by about 0.3 e at most, in perchlorates, where our DFT code's match a calculation with all the electrons."}, "notes": ["A Bader charge is not an oxidation state: in a salt it's usually smaller, and in an alloy it also counts how the atoms share the space.", "Our own script averages the atoms' charges, and gives any maximum of the density on a bond between two like atoms of a non-metal or metalloid to those atoms.", "Electrons between the atoms, as in an electride, count as an atom's unless the density has a maximum there."], "values": {"mean_charges_e": {"Y": 1.39, "Sc": 1.37, "Ga": -1.38}, "mean_basin_volumes_Å3": {"Y": 16.4, "Sc": 12.6, "Ga": 25.8}}, "structure": {"cell": {"a": 4.807, "c": 6.806}, "sites": [["Y", "1a", 0, 0, 0], ["Sc", "1b", 0, 0, 0.5], ["Sc", "1c", 0.5, 0.5, 0], ["Sc", "1d", 0.5, 0.5, 0.5], ["Ga", "4i", 0, 0.5, 0.2625]], "relaxed_in": "r²SCAN", "starting_structure": "a calculated one from the Alexandria database"}, "ground_state": {"method": "r²SCAN", "program": "our DFT code", "energy_above_hull_meV_per_atom": 89, "magnetic_order": "none"}, "run_times": {"this_property": ["Our DFT code, r²SCAN single point with Bader charges (8 atoms, 500 k-points): 16 s on 4 vCPUs (AMD EPYC)."]}}